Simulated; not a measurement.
{"formula": "KH3P2O6", "space_group": "P2_1/c", "property": "Bader charges", "method": {"name": "r²SCAN, with Bader's analysis of the density", "program": "our DFT code", "known_error": "In our tests on over 100 crystals, our DFT code's and VASP's mean charges of an element differed by 0.01 e in the median, and by about 0.3 e at most, in perchlorates, where our DFT code's match a calculation with all the electrons."}, "notes": ["Sites are numbered by element in the order of the structure's list, and are given only where an element's atoms differ by 0.05 e or more.", "A Bader charge is not an oxidation state: in a salt it's usually smaller, and in an alloy it also counts how the atoms share the space.", "Our own script averages the atoms' charges, and gives any maximum of the density on a bond between two like atoms of a non-metal or metalloid to those atoms.", "The remaining notes are on the crystal's structure and ground state.", "The gap in r²SCAN is typically 20 to 30% too narrow, by our tests."], "structure": {"cell": {"a": 7.022, "b": 11.076, "c": 10.256, "beta": 130.17}, "sites": [["K", "4e", 0.0786, 0.2449, 0.0048], ["H", "4e", 0.0682, 0.5763, 0.3439], ["H", "4e", 0.3361, 0.5106, 0.1673], ["H", "4e", 0.3634, 0.7166, 0.8876], ["P", "4e", 0.31, 0.5284, 0.9416], ["P", "4e", 0.4765, 0.585, 0.5422], ["O", "4e", 0.138, 0.0767, 0.3473], ["O", "4e", 0.2, 0.5811, 0.4736], ["O", "4e", 0.2447, 0.6376, 0.8251], ["O", "4e", 0.3203, 0.5773, 0.0889], ["O", "4e", 0.3489, 0.0892, 0.7656], ["O", "4e", 0.4917, 0.3155, 0.544]], "relaxed_in": "r²SCAN", "starting_structure": "a measured one from the Crystallography Open Database"}, "values": {"mean_charges_e": {"K": 0.91, "H": 0.67, "P": 3.05, "O": -1.5}, "charges_of_unlike_sites_e": {"O1": -1.53, "O2": -1.48, "O3": -1.49, "O4": -1.48, "O5": -1.52, "O6": -1.52}, "mean_basin_volumes_Å3": {"K": 21.5, "H": 1.2, "P": 5.6, "O": 18.8}}, "ground_state": {"method": "r²SCAN", "program": "our DFT code", "energy_above_hull_meV_per_atom": 50, "magnetic_order": "none"}, "run_times": {"this_property": ["Our DFT code, r²SCAN single point with Bader charges (48 atoms, 72 k-points): 24 s on 16 vCPUs (AMD EPYC)."]}}